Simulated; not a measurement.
{"formula": "BaMn2As2", "space_group": "I4/mmm", "property": "sound speeds, the Debye temperature, and rough estimates of the thermal conductivity", "method": {"name": "Christoffel's equation for sound, starting from the crystal as relaxed in rVV10", "program": "VASP 6.6.1", "run_in": "rVV10", "by_quantity": ["Debye temperature, longitudinal speed of sound, transverse speed of sound: rVV10, from the elastic constants"], "in_general": "The elastic constants, from strained cells in the ground state's own method, give the speeds and the Debye temperature. Cahill's model gives the conductivity of a glass, and Slack's formula a rough one for the crystal, with no scattering calculated and the anharmonicity guessed from Poisson's ratio. In our test on 51 measured crystals, with r²SCAN's elastic constants, Slack's was typically off by a factor of 2.6, either way. The ground state's own program gives the stresses. Our own scripts fit the elastic constants to them, and apply the published formulas."}, "values": {"longitudinal_sound_speed_of_a_polycrystal_in_km/s": 3.92, "shear_sound_speed_of_a_polycrystal_in_km/s": 2.24, "Debye_mean_of_the_sound_speeds_in_km/s": 2.48, "highest_sound_speed_in_any_direction_in_km/s": 4.17, "lowest_sound_speed_in_any_direction_in_km/s": 2.06, "acoustic_impedance_of_a_polycrystal_in_MRayl": 23.0, "Debye_temperature_from_the_elastic_constants_in_K": 261, "least_lattice_thermal_conductivity_at_300_K_by_Cahill's_model_in_W/(m_K)": 0.56, "lattice_thermal_conductivity_at_300_K_by_Slack's_formula_in_W/(m_K)": null}, "structure": {"cell": {"a": 4.095, "c": 13.431}, "sites": [["Ba", "2a", 0, 0, 0], ["Mn", "4d", 0, 0.5, 0.25], ["As", "4e", 0, 0, 0.3584]], "relaxed_in": "rVV10", "starting_structure": "a calculated one from the Materials Project"}, "notes_on_the_results": {"notes": ["Sound, from the elastic constants by VASP's rVV10: in a polycrystal 3.92 km/s lengthwise and 2.24 in shear, from a bulk modulus of 51.0 GPa, a shear modulus of 29.3 GPa and a density of 5.85 g/cm³. Its acoustic impedance is 23.0 MRayl.", "The three waves' speeds in km/s are 4.17, 2.31 and 2.15 along a; 3.64, 2.15 and 2.15 along c. Over all directions they range from 2.06 to 4.17.", "Debye temperature: 261 K, from a mean speed of 2.48 km/s, which is over the single crystal's directions and weights the slowest waves most.", "Cahill's model gives 0.56 W/(m K) at 300 K for the conductivity that its lattice would have as a glass, which is roughly the least that it could have.", "In rVV10 it is a metal, whose electrons carry and scatter heat, so Slack's estimate is left out."]}, "run_times": {"this_calculation": ["The learned potential PET-OMat, finite-difference Hessian to precondition DFT's relaxation, 5 runs (5 atoms): 8 s each on 4 vCPUs (Intel Xeon), summing to 40 s.", "VASP, rVV10 relaxation in a fixed cell for the elastic constants, 5 runs (5 atoms, 17×17×17 k-mesh, spin-polarised): from 15 min (2 steps) to 4.2 h (3 steps) on 16 vCPUs, summing to 9.1 h.", "Together these used 145 vCPU-hours."]}}